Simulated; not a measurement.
{"formula": "Ce6WO12", "space_group": "R-3", "property": "orbital make-up of the electronic states", "method": {"name": "r²SCAN+U (U = 1 eV on Ce and 3 eV on W), with Löwdin's projections of the states", "program": "dft", "known_error": "We haven't tested it with a U on an f shell, and without a U another choice of orbitals often changes a share by 10 to 60% of itself, and typically moves a centre by 0.1 eV, or by 0.3 for an early metal's d and 0.7 for a metal's p."}, "notes": ["The DFT code projects the states on free atoms' orbitals, made orthogonal by Löwdin's method, and our own script averages over energy, so counts and shares are approximate.", "A shell's centre is the mean energy of the middle 80% of its filled states, over all its element's atoms, and its marks are the means around their 10% and 90% points. Its count includes its share of the bonds, so a formally empty shell has one too.", "What a shell has below the lowest energy that is counted, as in the 2s bands of N, O and F, is left out, so its count can be short.", "Energies are from the Fermi level, and states are counted down to −12 eV. A shell may have gaps between its marks, so its centre is a mean and needn't be a level. Weight in a distant band can pull a mark far out, and the centre too.", "The U lowers the filled states of the shell that it acts on and raises the empty ones, so these figures depend on its size.", "Densities of states are of both spins, and are converged to about 5%, except beside narrow peaks and in dips. Those at the Fermi level are averaged over about 0.1 eV, so beside a steep edge they take in its tail.", "Most metals' empty p shells aren't projected on, so their neighbours' counts and shares take in part of that weight.", "The d shell of Ce is wide enough to take in part of the neighbours' states, so its weight in the filled states and at the Fermi level can be too high.", "These states are calculated without spin–orbit coupling, which would split Ce 4f and W 5d.", "The remaining notes are on the crystal's structure and ground state.", "The magnetic orders were compared without spin–orbit coupling, which is strong on W, and can change which is lowest.", "r²SCAN+U can choose the wrong magnetic order, or give one to a crystal that really has none."], "caution": "The crystal's structure or ground state is in some doubt; see the notes after the results.", "structure": {"cell": {"a": 10.179, "c": 9.675}, "sites": [["Ce", "18f", 0.0484, 0.256, 0.6532], ["W", "3a", 0, 0, 0], ["O", "18f", 0.0359, 0.2254, 0.4021], ["O", "18f", 0.0409, 0.1869, 0.8952]], "relaxed_in": "r²SCAN+U (U = 1 eV on Ce and 3 eV on W)", "starting_structure": "a calculated one from the Alexandria database"}, "values": {"filled_shells": {"Ce 5d": {"electrons_per_atom": 1.2, "centre_eV": -4.76, "lower_mark_eV": -6.0, "upper_mark_eV": -3.5}, "Ce 4f": {"electrons_per_atom": 1.1, "centre_eV": -0.73, "lower_mark_eV": -3.9, "upper_mark_eV": 0.0}, "W 5d": {"electrons_per_atom": 3.2, "centre_eV": -5.66, "lower_mark_eV": -6.7, "upper_mark_eV": -1.2}, "O 2p": {"electrons_per_atom": 4.8, "centre_eV": -4.25, "lower_mark_eV": -6.0, "upper_mark_eV": -3.1}}, "states_at_the_fermi_level_per_eV_per_atom": null, "mean_states_per_eV_per_atom_in_ranges_from_the_fermi_level": {"−1.5 to 0 eV": 0.21, "−0.3 to 0 eV": 0.88, "0 to 0.3 eV": 0.18, "0 to 1.5 eV": 0.11}, "shares_at_the_fermi_level_percent": {"Ce 4f": 96, "O 2p": 2, "W 5d": 1, "Ce 5d": 1}, "states_at_the_fermi_level_per_eV_per_atom_of_its_element": null}, "ground_state": {"method": "r²SCAN+U", "program": "dft", "energy_above_hull_meV_per_atom": 8, "magnetic_order": "ferromagnetic", "kind_of_order_is_decided_in_this_method": false}, "notes_on_the_results": {"notes": ["No value is given for the states at the Fermi level, since the states vary too steeply with energy there for an average to describe them.", "Within 1.5 eV of the Fermi level the density of states, per eV and atom and averaged over about 0.1 eV, is highest (1.41) at −0.05 eV. It stays above half of that from −0.18 to +0.08 eV. Unaveraged, it is under 0.002, as in a gap or a very light band, from about −2.82 to −0.97 eV.", "The remaining notes are on the crystal's structure and ground state.", "One compound that might be among its lowest competing phases, Ce₁₆O₂₇ (from the Materials Project, space group P1, with 86 atoms in its primitive cell), went uncalculated, so the energy above the hull may be too low.", "The lowest calculated mixture of competing phases rests on the fitted energy of W, with which that metal's compounds are usually off by 0.1 eV for each of its atoms, and seldom by over 0.3. Alloys and other metal-rich compounds of W are left out in r²SCAN+U, and one of them might lower the mixture.", "The magnetic order is undecided, since the lowest states are too close to rank with confidence.", "The W ions lie on a symmetry axis and, by a rough count from the net moment, may have their d level partly filled. Uniform strains that split it led to no clearly lower state, but no run started from a Jahn–Teller distortion that alternates from ion to ion. So r²SCAN+U could have missed a gap that needs such a distortion, or an order of the orbitals or charges.", "The electrons with a U may settle in several states, and this is the lowest that a search found in this cell.", "The ground state's Fermi level lies less than 0.1 eV below a gap of about 1.1 eV, with 1 hole between them for every 19 atoms.", "The crystal comes out as a metal with its U, which suits insulators: a U favours moments, and an order of charges or orbitals that would open a gap can be missed."]}, "run_times": {"this_property": ["r²SCAN+U single point with density of states (19 atoms, 6×6×6 k-mesh, 10×10×10 k-mesh for the density of states, spin-polarised): 2.9 min on 16 vCPUs (Intel Xeon)."]}}